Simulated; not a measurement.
{"formula": "NiRu3As6P2", "space_group": "P2/m", "property": "plasma frequency and Fermi velocity", "method": {"name": "r²SCAN", "program": "The DFT code and BoltzTraP2 26.3.1", "known_error": "In our tests on 28 metals, its plasma frequencies missed the measured ones by 13% in the median and were mostly too high, most of all in the magnets Fe and FeSn, at 1.7 and 2.6 times the measured."}, "notes": ["BoltzTraP2 interpolated the bands from 777 irreducible k-points. The sums over the Fermi surface are at 300 K, without spin–orbit coupling. The plasma frequency is Drude's, unscreened. All electrons are taken to have one mean free path λ, which isn't calculated. Correlations that make electrons heavier are left out."], "values": {"plasma_frequency_eV": 2.48, "rms_fermi_velocity_1e5_m_per_s": 3.06, "resistivity_times_mean_free_path_1e-16_ohm_m2": 29.4, "lowest_plasma_frequency_eV": 1.59, "highest_plasma_frequency_eV": 3.32, "resistivity_times_mean_free_path_along_best_axis_1e-16_ohm_m2": 19.9, "resistivity_times_mean_free_path_along_worst_axis_1e-16_ohm_m2": 51.4}, "structure": {"cell": {"a": 5.29, "b": 3.014, "c": 12.111, "beta": 90.83}, "sites": [["Ni", "1a", 0, 0, 0], ["Ru", "1c", 0, 0, 0.5], ["Ru", "2n", 0.4829, 0.5, 0.7503], ["As", "2m", 0.1637, 0, 0.1863], ["As", "2n", 0.3154, 0.5, 0.9365], ["As", "2n", 0.3299, 0.5, 0.4323], ["P", "2m", 0.1724, 0, 0.6829]], "relaxed_in": "r²SCAN", "starting_structure": "a calculated one, made by putting other elements into a structure from the Materials Project or the Crystallography Open Database and relaxing it with the learned potential PET-OMat"}, "ground_state": {"method": "r²SCAN", "program": "dft", "energy_above_hull_meV_per_atom": 38, "magnetic_order": "none"}, "notes_on_the_results": {"notes": ["The plasma frequency is 3.32 eV along b, 2.20 at 14° from a and 1.59 at 14° from the normal to the ab plane, with a root mean square of 2.48. On their own k-mesh, these sums have 0.40 states per eV and atom at the Fermi level.", "The resistivity times λ is 19.9 × 10⁻¹⁶ Ω m² along b, 30.7 at 12° from a and 51.4 at 12° from the normal to the ab plane, with a harmonic mean of 29.4."]}, "run_times": {"this_property": ["r²SCAN single point with band energies, 5 runs (12 atoms, 224 k-points): from 13 s (bands at 110 k-points) to 40 s (bands at 777 k-points) on 16 vCPUs (AMD EPYC), summing to 2.0 min.", "BoltzTraP2, band interpolation and Boltzmann transport, 3 runs (12 atoms, 6 bands): from 3 s (110 irreducible k-points) to 5 s (777 irreducible k-points) on 4 vCPUs (Intel Xeon), summing to 11 s.", "Together these used 32 vCPU-minutes."]}}